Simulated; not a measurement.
{"film": "amorphous Ga₂O₃", "defect": "one added H", "method": "Plane-wave PAW DFT in VASP 6.6.1, with the potentials In_d, Ga_d_GW, Zn, O and H, at 450 eV, in a periodic amorphous cell of about 72 metal atoms, made self-consistent at the one k-point (¼, ¼, ¼). Each run begins with a rough one in PBEsol, which in a charged cell gives a BRMIX warning, as it starts from neutral atoms. Every run is a single point at a structure that r²SCAN relaxed in our DFT code, in a cell that a learned potential had quenched. A defect's structure is a minimum from a search about one site. It needn't be the lowest there, nor its charge the stable one. The cell has one defect for about 100 O, and a uniform background cancels any charge. Its O are matched to the perfect film's by the least movement, which also names any vacant site, and a distance from the defect is from the nearest of that site and its H. r²SCAN and LAK are meta-GGAs, and HSE06 is a screened hybrid. A quadrupole coupling, as NMR sees it, is C_Q = eQV_zz/h, where V_zz is the largest principal value in size of the electric field gradient at the nucleus, with the atoms at rest and no spin. η is that tensor's asymmetry, from 0 to 1, and near 1 the sign of C_Q means little. Q is 2.85783 for ²H, −25.58 for ¹⁷O, 772 for ¹¹⁵In, 107 for ⁷¹Ga and 122 for ⁶⁷Zn, in mb (Pyykkö, Mol. Phys. 116, 1328, 2018), the last good to 8%. The cores are frozen, so their polarisation is left out. The atoms described are any H, any hydroxyl's O, the nearest metal to any H on metal and, where electrons are trapped, the nearby metal or pair of metals whose spheres gain most s electrons in r²SCAN. Beside an H, those must also match the metals that hold the electrons in our DFT code. If that leaves no O or no metal, the most changed one is added, which is that within 4 Å whose 1s level the defect moves most, up or down. In, Ga and Zn count as bonded to O within 2.65, 2.35 and 2.5 Å, and to H within 2.45, 2.2 and 2.25, and H to O within 1.3.", "film's_making": "The film is modelled by 8 cubic, periodic and stoichiometric cells of 180 atoms, with no surface and no hydrogen of their own. A learned potential cooled each from a melt, at 10 K/ps from 1,900 to 700 K, at no pressure. r²SCAN relaxed the cells to zero pressure, though a cube keeps a shear stress of about 1 GPa, and aged them: it put a vacancy (neutral, and +2) or a proton at each O, or a hydride beside each metal atom, relaxed, undid that and relaxed again, and kept any form that was over 0.04 eV lower with no O–O or metal–metal bond. A wider search can still find lower ones. A sputtered or ALD film isn't made so, and its structure may differ.", "known_errors": "Against PySCF's r²SCAN with all electrons in 11 small molecules, the gradients at In, Ga and Zn were on average 10 to 12% too small with the usual potentials, and 2 to 4% with semicore ones, which free the next s and p shells. With either they were about 4% too small at O, and 3% too large at H. In four cells of amorphous InGaZnO₄, semicore potentials raised In's by 10%, Ga's by 9% and Zn's by 4%. No value here is corrected for that. In five defects' cells with the usual potentials, a cutoff of 600 eV or four k-points moved an element's in r²SCAN by under 1% on average. No larger cell was tried, and no second code has repeated a film.", "lab_check": "Against seven measured couplings of Zn, Ga and O in crystalline oxides and hydroxides, r²SCAN's median miss was 20%, which misses our bar of 15%, LAK's 20% and HSE06's 18%. r²SCAN's were 20 to 26% too small at three Ga, 43% at the one Zn, and up to 17% too large at three O. With semicore potentials, which we tried afterwards, its median miss was 18%. We found none at In or H, or in a film.", "series": "Quadrupole couplings: added H atoms in amorphous Ga₂O₃", "cell": {"name": "cell 1, site 107", "atoms_with_no_defect": "Ga72 O108", "side_Å": 12.95, "film's_density_g/cm³": 5.26}, "charge": "−1", "hydrogen_is": "H on metal", "atoms_within_4_Å_of_the_defect_or_described_below,_by_their_numbers_in_this_cell,_xyz_in_Å": "H 180: 0.00 0.00 0.00; Ga 9: 0.80 1.26 0.44; O 142: -1.47 -1.73 0.23; Ga 15: -0.02 -1.91 1.52; Ga 38: -0.40 -2.25 -1.18; O 84: -0.33 2.54 -0.55; O 107: 2.54 0.65 -0.08; O 143: 1.18 -2.35 -0.14; O 99: 0.39 1.61 2.25; O 100: 0.16 -1.18 -2.54; O 76: 1.37 -0.96 2.29; O 138: -2.35 0.18 -1.62; Ga 44: 2.61 -1.17 -0.32; Ga 51: -1.97 1.84 -1.02; Ga 34: -2.91 -0.52 0.20; O 91: -2.59 1.36 0.71; O 171: -1.04 -1.08 2.85; Ga 52: 0.33 0.17 3.46; O 90: -0.74 1.34 -3.69", "about_this_form": ["This form is a minimum in r²SCAN, but not in HSE06. Relaxing it in HSE06 in our DFT code led to another structure, with a move of 0.7 Å. All values here, HSE06's included, are at r²SCAN's structure.", "This form came from a search for H on metal, which usually isn't the lowest at this charge: in r²SCAN a hydroxyl beside a metal–metal bond is often lower."], "nuclei": [{"nucleus": "²H of atom 180", "is": "an H on metal", "neighbours_(and_how_many_O_each_metal_has)": "Ga at 1.55 Å (3 O); nearest O at 2.28 and 2.62 Å", "C_Q_MHz": {"r²SCAN": 0.078, "LAK": 0.082, "HSE06": 0.078}, "η": {"r²SCAN": 0.09, "LAK": 0.09, "HSE06": 0.09}}, {"nucleus": "¹⁷O of atom 99", "is": "the most changed O within 4 Å", "neighbours_(and_how_many_O_each_metal_has)": "Ga at 1.89 Å (5 O), Ga at 1.89 Å (3 O), Ga at 1.92 Å (6 O)", "from_the_defect_Å": 2.79, "in_the_perfect_film": "Ga at 1.87 Å (4 O), Ga at 1.89 Å (5 O), Ga at 1.95 Å (6 O)", "moved_from_there_Å": 0.1, "in_the_perfect_film_in_r²SCAN": {"C_Q_MHz": 5.38, "η": 0.64}, "C_Q_MHz": {"r²SCAN": 5.51, "LAK": 5.14, "HSE06": 5.72}, "η": {"r²SCAN": 0.51, "LAK": 0.54, "HSE06": 0.49}}, {"nucleus": "⁷¹Ga of atom 9", "is": "the nearest metal to an H on metal", "neighbours": "O at 1.89, 1.92 and 1.97 Å; H at 1.55 Å; nearest metal Ga at 3.12 Å", "from_the_defect_Å": 1.55, "in_the_perfect_film": "O at 1.77, 1.87, 1.90 and 2.00 Å; nearest metal Ga at 2.91 Å", "moved_from_there_Å": 0.5, "in_the_perfect_film_in_r²SCAN": {"C_Q_MHz": 30.0, "η": 0.93}, "C_Q_MHz": {"r²SCAN": 17.2, "LAK": 17.0, "HSE06": 17.5}, "η": {"r²SCAN": 0.92, "LAK": 0.92, "HSE06": 0.92}}], "other_atoms_within_4_Å": {"columns": "the atom (and its neighbours), its distance from the defect in Å, C_Q in MHz in the perfect film in r²SCAN, the same here in r²SCAN, LAK and HSE06, and η here in r²SCAN", "rows": ["O 142 (Ga3) 2.28 5.33 5.57 5.26 5.75 0.55", "Ga 15 (5 O) 2.44 -17.9 19.0 19.2 19.6 0.81", "Ga 38 (4 O) 2.57 19.4 21.6 21.5 22.1 0.54", "O 84 (Ga3) 2.62 5.48 5.33 5.01 5.48 0.48", "O 107 (Ga3, was Ga2) 2.63 -7.35 6.11 5.77 6.23 0.76", "O 143 (Ga4) 2.63 3.06 -2.92 -2.81 -3.01 0.90", "O 100 (Ga3) 2.81 6.06 5.96 5.57 6.14 0.32", "O 76 (Ga3) 2.84 -4.71 -4.85 -4.62 -4.98 0.86", "O 138 (Ga3) 2.86 3.08 3.23 3.04 3.34 0.87", "Ga 44 (4 O) 2.87 -12.4 17.6 17.6 18.1 0.76", "Ga 51 (4 O) 2.88 20.4 -21.5 -21.5 -22.3 0.79", "Ga 34 (5 O) 2.96 9.3 5.7 5.8 5.8 0.87", "O 91 (Ga3) 3.01 5.74 5.77 5.42 5.92 0.80", "O 171 (Ga3) 3.22 5.00 4.96 4.56 5.19 0.64", "Ga 52 (5 O) 3.48 12.4 11.6 11.6 11.7 0.88", "O 90 (Ga3) 4.00 6.23 6.15 5.84 6.30 0.23"]}, "run_times": ["r²SCAN ground state, with core levels and field gradients, in VASP, 2 runs (180 to 181 atoms): 492 to 783 s each on 16 vCPUs (AMD EPYC).", "LAK ground state, with core levels and field gradients, in VASP (181 atoms): 722 s on 16 vCPUs (AMD EPYC).", "HSE06 ground state, with core levels and field gradients, in VASP (181 atoms): 3,150 s on 16 vCPUs (AMD EPYC)."]}